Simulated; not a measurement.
{"property": "XPS core-level shifts at a defect", "host": "4H-SiC", "formula": "SiC", "space_group": "P6_3mc", "defect": "F on a site of C next to Mg on a site of Si", "symbol": "F_C–Mg_Si(-1)", "charge": -1, "series": ["Core-level shifts of F in 4H-SiC", "Core-level shifts of Mg in 4H-SiC", "Core-level shifts of the host's atoms around a guest on a site of C next to Mg on a site of Si in 4H-SiC"], "method": "Every value is calculated by DFT, and not measured, in the plane-wave PAW program VASP 6.6.1. The cell has 160 sites, on a lattice from r²SCAN in our DFT code, with one mean-value k-point, a cutoff of 410 eV and the PAW files C, F, Mg_GW and Si_GW. The start is the lowest state of this charge in an earlier search of many sites, shapes and spins, in r²SCAN and HSE06. Its relaxation is in the meta-GGA r²SCAN, as a closed shell. That state's bonds, charges and core levels are used to choose at most three atoms, within 5.5 Å of the defect. On that structure, r²SCAN, the screened hybrid HSE06 and the GGA PBEsol give each one's binding energy as the difference of two total energies (ΔSCF), without and with a whole core hole. Its electron leaves the cell, the valence electrons relax, and the atoms and the other core electrons are held. The hole has no spin, and there is no spin–orbit coupling. Such an energy holds a constant of the PAW file, so only its shift is given, from a reference in the same supercell. Our own code aligns each cell with the perfect one by its far atoms' core levels, and takes out the potential of a charged defect's images, as Kumagai and Oba's point charges (Phys. Rev. B 89, 195205) in the crystal's calculated static permittivity. Bader charges are from critic2, with the smooth valence density summed in the whole density's basins, so they can differ from all-electron ones. The warm-ups start from neutral atoms' density, which in a charged cell draws a harmless warning from VASP's mixer (BRMIX).", "definitions": "A positive shift is to a higher binding energy. It's that between two peaks of one sample, with one Fermi level, in the limit of few defects. A defect that moves the Fermi level also moves all the peaks together, which isn't counted. A charged defect's own potential is counted, with no screening by free carriers or by a nearby defect of the other sign. The initial-state part is from the Kohn–Sham core level in the ground state, and the screening part is the rest, which is negative where the electrons screen the hole better than at the reference. The final state is the one that an SCF with a closed shell reached, and there are no satellites, widths or intensities. Few atoms lie beside a dilute defect, so a shift doesn't show that its peak could be seen. A small v is a vacancy.", "lab_check": "This method missed its lab check, whose mark was a mean miss of 25%. On 36 shifts of a host's atom with one or two known bonds changed, r²SCAN's mean miss was 0.63 eV, or 56% of the measured shifts' mean size (59% in HSE06 and 52% in PBEsol). Of the 34 that were measured at 0.3 eV or more, it gave 33 the right sign and 1 almost no shift, but it gave the smaller shift of Si–H in silicon the wrong sign. All are lines of O, C, Si, Ge or As, so no metal's line was checked, and none was measured at a lone defect in a bulk crystal. They are of the same bond at a surface, at an interface or in a film, where its strain, screening and charge differ. Our shift was too large in 13 of the 14 where our defect was charged (mostly O–H), and too small in 15 of the 22 where it was neutral. On 6 shifts between two forms of a guest, mostly in heavily doped or implanted samples, r²SCAN's mean miss was 2.55 eV (89%), with every sign right. Most of that miss is from two shifts in SiO₂ between forms of opposite charge, which it made about 2.5 times too large.", "known_error": "In our tests in r²SCAN, a cell about twice as large moved 35 shifts at 16 charged defects by a mean 0.02 eV (1.5% of their mean size) and at most 0.08, and 12 shifts at 6 neutral ones by a mean 0.04 eV (6%) and at most 0.15, at a deep defect in silicon. A cutoff of 600 eV with harder PAW files for the light elements moved 20 shifts by a mean 0.01 eV (0.7%). Like atoms' core levels in the perfect cells differ by up to 0.04 eV, and mostly by under 0.01, so a shift of under 0.1 eV means little. Searching 61 defects again, with three times the random moves, found a lower state at 7 of their 183 stable charges (4%).", "notes": ["In our test on one pair of gas molecules, the frozen core of this PAW file for Mg made the Mg 2p shift 13% larger than all-electron ΔSCF's in PySCF."], "lines": [{"line": "F 1s", "atom": "F1", "which": "the defect's own F", "neighbours_in_r²SCAN": "1 Si at 1.64 Å and 1 Mg at 1.90 Å", "Bader_charge_in_r²SCAN_e": -0.95, "against": "the line of F_C(+1) in the same crystal", "shift_eV": {"r²SCAN": -1.21, "HSE06": -1.24, "PBEsol": -1.16}, "agreement_between_methods": "The three methods agree on the sign. They span 0.08 eV, or 7% of their mean size.", "parts_in_r²SCAN_eV": {"initial_state": -1.56, "screening": 0.35}, "alignment_and_images_included_in_r²SCAN_eV": -0.71, "reference_sites_in_r²SCAN": [{"neighbours": "2 Si at 1.79 to 1.80 Å", "Bader_charge_e": -0.99}]}, {"line": "Mg 2p", "atom": "Mg2", "which": "the defect's own Mg", "neighbours_in_r²SCAN": "1 F at 1.90 Å and 3 C at 2.06 Å", "Bader_charge_in_r²SCAN_e": 1.58, "against": "the line of Mg_Si(-2) in the same crystal", "shift_eV": {"r²SCAN": 1.17, "HSE06": 1.2, "PBEsol": 1.13}, "agreement_between_methods": "The three methods agree on the sign. They span 0.07 eV, or 6% of their mean size.", "parts_in_r²SCAN_eV": {"initial_state": 1.04, "screening": 0.13}, "alignment_and_images_included_in_r²SCAN_eV": 0.34, "reference_sites_in_r²SCAN": [{"neighbours": "4 C at 2.08 to 2.10 Å", "Bader_charge_e": 1.56}]}, {"line": "C 1s", "atom": "C6", "which": "the C whose bonds the defect changes most, or one of several such, which is on or near a site of its own, 2.1 Å from the nearest part of the defect", "neighbours_in_r²SCAN": "3 Si at 1.81 to 1.82 Å and 1 Mg at 2.06 Å", "Bader_charge_in_r²SCAN_e": -2.75, "against": "the line of C on the same kind of site in the perfect crystal", "shift_eV": {"r²SCAN": -1.62, "HSE06": -1.65, "PBEsol": -1.54}, "shift_from_the_mean_line_of_all_its_sites_eV": {"r²SCAN": -1.6, "HSE06": -1.62, "PBEsol": -1.52}, "agreement_between_methods": "The three methods agree on the sign. They span 0.11 eV, or 7% of their mean size.", "parts_in_r²SCAN_eV": {"initial_state": -1.63, "screening": 0.01}, "alignment_and_images_included_in_r²SCAN_eV": -0.36, "reference_sites_in_r²SCAN": [{"share": 0.5, "neighbours": "4 Si at 1.88 to 1.90 Å", "Bader_charge_e": -2.73, "shift_from_the_mean_eV": -0.03}, {"is_this_atom's": true, "share": 0.5, "neighbours": "4 Si at 1.89 Å", "Bader_charge_e": -2.73, "shift_from_the_mean_eV": 0.03}]}], "structure_in_r²SCAN": {"shape": "One F lies 0.84 Å from a 4-fold site of C, with 1 Si at 1.64 Å and 1 Mg at 1.90 Å. One Mg lies on a 4-fold site of Si, with 1 F at 1.90 Å and 3 C at 2.06 Å. Those two atoms are 1.90 Å apart. The site of C that holds F is of kind 2 of 2, which has 4 Si at 1.89 Å in the perfect crystal. The site of Si that holds Mg is of kind 2 of 2, which has 4 C at 1.89 to 1.90 Å in the perfect crystal.", "largest_force_eV_per_Å": 0.02, "triplet_above_the_closed_shell_at_this_structure_and_k_point_eV": 2.08, "nearest_and_most_shifted_atoms": {"columns": "atom, x, y and z (Å from the defect's middle), Bader charge (e), and initial-state shift (eV; C 1s, F 1s, Mg 2p and Si 2p) from its own site in the perfect crystal, or for one of the defect's own atoms from its reference", "rows": ["F1 0.581 -0.337 -0.672 -0.95 -1.56", "Mg2 -0.581 0.337 0.672 +1.58 +1.04", "Si3 0.923 -0.525 -2.270 +2.86 +0.47", "C4 -0.507 0.296 2.729 -2.76 -1.43", "C5 -0.540 2.261 -0.061 -2.75 -1.63", "C6 -2.232 -0.653 -0.063 -2.75 -1.63", "Si7 1.134 -2.293 0.777 +2.03 -0.23", "Si8 2.566 0.174 0.779 +2.01 -0.23", "C9 -0.601 -1.474 -2.613 -2.76 -0.39", "C10 0.982 1.269 -2.611 -2.76 -0.39", "C11 2.509 -1.440 -2.513 -2.75 +0.08", "Si12 -2.124 -0.575 -1.882 +2.75 -0.54", "Si13 -0.558 2.137 -1.880 +2.75 -0.54", "Si14 -2.056 2.991 0.624 +2.73 -0.64", "Si15 -3.623 0.293 0.620 +2.73 -0.63", "Si16 -2.051 -0.567 3.184 +2.74 -0.57", "Si17 -2.090 -2.317 0.632 +2.73 -0.63", "Si18 0.974 2.970 0.634 +2.73 -0.64", "Si19 0.999 -0.571 3.242 +2.75 -0.62"]}, "references": {"F_C(+1)": "One F lies 0.86 Å from a 4-fold site of C, with 2 Si at 1.79 to 1.80 Å. The site of C that holds F is of kind 2 of 2, which has 4 Si at 1.89 Å in the perfect crystal.", "Mg_Si(-2)": "One Mg lies on a 4-fold site of Si, with 4 C at 2.08 to 2.10 Å. The site of Si that holds Mg is of kind 1 of 2, which has 4 C at 1.88 to 1.89 Å in the perfect crystal."}, "primitive_cell_Å": ["3.0779 0.0000 0.0000", "-1.5390 2.6655 0.0000", "0.0000 0.0000 10.0772"], "supercell_matrix": [[0, 4, 0], [2, -1, -1], [-5, -2, 0]], "nearest_image_Å": 12.3}, "run_times": ["r²SCAN relaxation in VASP, with core levels and a triplet's single point, 3 runs (160 atoms): 634 to 769 s each on 16 vCPUs (AMD EPYC, Intel Xeon).", "r²SCAN relaxation of the perfect cell in VASP, with core levels and Bader charges (160 atoms): 369 s on 16 vCPUs (AMD EPYC).", "r²SCAN single point in VASP, and its Bader charges in critic2, 4 runs (160 atoms): 179 to 228 s each on 16 vCPUs (AMD EPYC).", "r²SCAN single points without a core hole and with each, in VASP, from a semilocal warm-up, 4 runs (160 atoms): 423 to 1,103 s each on 16 vCPUs (AMD EPYC).", "HSE06 single point without a core hole, in VASP, from a semilocal warm-up, 4 runs (160 atoms): 336 to 738 s each on 16 vCPUs (AMD EPYC, Intel Xeon).", "HSE06 single point with a core hole, in VASP, from a semilocal warm-up, 7 runs (160 atoms): 470 to 755 s each on 16 vCPUs (AMD EPYC, Intel Xeon).", "PBEsol single points without a core hole and with each, in VASP, from a semilocal warm-up, 4 runs (160 atoms): 136 to 329 s each on 16 vCPUs (AMD EPYC).", "PBEsol single point without a core hole, in VASP, from a semilocal warm-up (160 atoms): 72 s on 16 vCPUs (AMD EPYC)."]}